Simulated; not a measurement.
{"formula": "H3B3O6", "space_group": "Pnma", "property": "band gap under pressure", "method": {"name": "r²SCAN+rVV10, from cells of slightly less and more volume with the shape and atoms relaxed, at 0 K", "program": "dft", "known_error": "In our tests of r²SCAN on nine mostly stiff crystals without moments, the gap's dE/d ln V was on average 1.0 eV from the measured one and its dE/dP 7 meV per GPa, though a soft crystal's error per GPa can be many times that."}, "notes": ["Its molecules, chains or layers are only weakly bound to one another, so the modulus, and any slope per GPa, is rough.", "The remaining notes are on the crystal's structure and ground state.", "A real form can lie above another if it is made at high pressure or temperature. DFT can also misrank two forms, as r²SCAN puts rutile above anatase, and hcp Co above bcc.", "In a crystal of molecules, the gap in r²SCAN+rVV10 was typically 35 to 45% narrower than by G₀W₀ in our tests."], "values": {"gap_slope_with_pressure_meV_per_GPa": 143, "gap_slope_with_log_volume_eV": -2.64, "least_direct_gap_slope_with_log_volume_eV": -2.65, "hydrostatic_bulk_modulus_GPa": 18.4}, "structure": {"cell": {"a": 9.691, "b": 5.829, "c": 7.912}, "sites": [["H", "4c", 0.0403, 0.25, 0.2003], ["H", "4c", 0.2049, 0.25, -0.0155], ["H", "4c", 0.4675, 0.25, 0.0265], ["B", "4c", 0.1729, 0.25, 0.4985], ["B", "4c", 0.2934, 0.25, 0.7602], ["B", "4c", 0.4181, 0.25, 0.502], ["O", "4c", 0.0432, 0.25, 0.0752], ["O", "4c", 0.0535, 0.25, 0.4083], ["O", "4c", 0.1715, 0.25, 0.6718], ["O", "4c", 0.2964, 0.25, 0.4108], ["O", "4c", 0.2973, 0.25, 0.9323], ["O", "4c", 0.4159, 0.25, 0.6751]], "relaxed_in": "r²SCAN+rVV10", "starting_structure": "a measured one from the Crystallography Open Database"}, "ground_state": {"method": "r²SCAN+rVV10", "program": "dft", "energy_above_hull_meV_per_atom": 18, "band_gap_eV": 6.92, "magnetic_order": "none"}, "notes_on_the_results": {"notes": ["With 2% less and more volume (steps of 0.02 in ln V), and the shape and atoms relaxed, the pressure changes by +0.40 and −0.34 GPa, which is a bulk modulus of 18.4 GPa. Each 1% of volume changes a by 0.03%, b by 0.69% and c by 0.28%.", "The r²SCAN+rVV10 gap changes by +55 meV when squeezed and by −51 meV when stretched, so dE/d ln V is −2.64 eV and dE/dP is 143.3 meV per GPa.", "The gap stays direct, so the least direct gap has nearly the same slope.", "The remaining notes are on the crystal's structure and ground state.", "Its volume ends 8% smaller and its cell's b ends 7% shorter than in the measured structure from which it began. The calculation leaves out thermal and zero-point expansion.", "The crystal lies 18 meV per atom above another structure of this formula, a measured one (COD 9016135) in space group P2_1/c, whose strongest bonds, judged by their lengths, form chains."]}, "run_times": {"this_property": ["r²SCAN+rVV10 relaxation in a fixed cell, 6 runs (48 atoms, 90 k-points): from 9 s (2 steps) to 49 s (5 steps) on 16 vCPUs, summing to 2.5 min.", "r²SCAN+rVV10 single point with band energies, 3 runs (48 atoms, 24 k-points, bands at 53 k-points): 7 to 24 s each on 16 vCPUs, summing to 40 s.", "Together these used 50 vCPU-minutes."]}}